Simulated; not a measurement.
{"formula": "KCdMnBr5", "space_group": "C2/c", "property": "magnetic ground state among collinear orders", "method": {"name": "r²SCAN+U+rVV10 (U = 1.7 eV on Mn)", "program": "dft", "known_error": "On oxides and halides with a U in our tests, it told rightly whether a magnet has a net moment or is an antiferromagnet in 158 of 184, missed measured ordered moments by 0.3 μB on average, and gave an order to 10 of 11 that really have none. Its competing phases and elements may have used any of our builds. Put on one zero, their energies agreed within 0.13 meV per atom in nine of ten, but about one magnetic run in fifty ended in another state."}, "notes": ["The moments are spins alone, and a site's is that within a sphere whose radius is about 0.4 of its atom's shortest bond.", "In our tests on five chlorides and bromides, the gap in r²SCAN with a U was up to 1.5 eV too narrow."], "caution": "Some of these results are doubtful; see the notes after them.", "values": {"magnetic_order": "antiferromagnetic", "kind_of_order_is_decided_in_this_method": true, "net_moment_μB_per_formula_unit": 0.0, "site_moments_μB": {"Mn": [4.42, -4.42]}, "list_of_orders": [{"order": "the ground state's order (spins opposed in all of the Mn–Mn pairs at 5.57 Å and none at 6.65 Å)", "energy_meV_per_magnetic_atom": -1.3}, {"order": "spins opposed in half of the Mn–Mn pairs at 5.57 Å and half at 6.65 Å", "energy_meV_per_magnetic_atom": -1.1}, {"order": "spins opposed in none of the Mn–Mn pairs at 5.57 Å and all at 6.65 Å", "energy_meV_per_magnetic_atom": -0.9}, {"order": "spins opposed in all of the Mn–Mn pairs at 5.57 Å and half at 6.65 Å", "energy_meV_per_magnetic_atom": -0.8}, {"order": "parallel spins", "energy_meV_per_magnetic_atom": 0}]}, "structure": {"cell": {"a": 9.121, "b": 12.329, "c": 9.747, "beta": 111.43}, "sites": [["K", "4e", 0, 0.3527, 0.25], ["Cd", "4a", 0, 0, 0], ["Mn", "4e", 0, 0.6837, 0.25], ["Br", "4e", 0, 0.0873, 0.25], ["Br", "8f", 0.1285, 0.2024, 0.6141], ["Br", "8f", 0.1835, 0.4328, 0.9536]], "relaxed_in": "r²SCAN+U+rVV10 (U = 1.7 eV on Mn)", "starting_structure": "a calculated one from the Alexandria database"}, "ground_state": {"method": "r²SCAN+U+rVV10", "program": "dft", "energy_above_hull_meV_per_atom": 60}, "notes_on_the_results": {"notes": ["By their coarse meshes of k-points, the list's energies can be several meV off.", "Spins are opposed in all of the Mn–Mn pairs at 5.57 Å and in none at 6.65 Å. The spins form alternating (100) layers, 4.2 Å apart.", "This is the lowest state found from nine collinear starts. The list's distances and energies, per Mn, are from rougher runs with fewer k-points, on the structure relaxed from parallel spins. With the full k-points, and relaxed only where that promised a gain, this state lies 1.2 meV per Mn below parallel spins. Relaxing this order promised next to no gain, so its structure is the one to which the parallel start relaxed. The list leaves out further states, from −0.7 up."]}}